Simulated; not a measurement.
{"formula": "ZnRhF7", "space_group": "Imma", "property": "band gap", "method": {"name": "HSE06, without phonons or spin–orbit coupling", "program": "dft", "known_error": "In our one test on a magnet of a 4d or 5d metal HSE06's gap was about 2 eV wider than the measured one, and in 44 magnetic insulators of 3d metals it missed by 0.7 eV on average."}, "notes": ["Whether the gap is direct is judged in the zone of the magnetic cell, which is twice as large as the crystal's primitive cell and folds its bands.", "The remaining notes are on the crystal's structure and ground state.", "r²SCAN can choose the wrong magnetic order, or give one to a crystal that really has none."], "caution": "The crystal's structure or ground state is in some doubt; see the notes after the results.", "values": {"band_gap_eV": 2.12, "gap_type": "indirect, but nearly direct", "least_direct_gap_eV": 2.13}, "structure": {"cell": {"a": 7.184, "b": 11.175, "c": 6.525}, "sites": [["Zn", "4c", 0.25, 0.25, 0.25], ["Rh", "4a", 0, 0, 0], ["F", "4e", 0, 0.25, 0.3416], ["F", "8h", 0, -0.0271, 0.2739], ["F", "16j", 0.1882, 0.1185, 1.0336]], "relaxed_in": "r²SCAN", "starting_structure": "a calculated one from the Open Quantum Materials Database"}, "ground_state": {"method": "r²SCAN", "program": "dft", "energy_above_hull_meV_per_atom": 0, "band_gap_eV": 0.59, "magnetic_order": "antiferromagnetic", "kind_of_order_is_decided_in_this_method": false}, "notes_on_the_results": {"notes": ["The remaining notes are on the crystal's structure and ground state.", "The crystal's relaxation moved far from the starting structure.", "The magnetic order is undecided, since the lowest states are too close to rank with confidence.", "The gap depends on the order: in r²SCAN and on the same k-points, another state, with a net moment of 2.0 μB per formula unit, has a gap that is 0.14 eV narrower.", "The ground state leaves out spin–orbit coupling, which is strong on Rh, and can change or remove the moments, and with them the order and any gap."]}, "run_times": {"this_property": ["HSE06 single point with band energies (36 atoms, 18 k-points, bands at 9 k-points, spin-polarised): 48 s on 32 vCPUs (AMD EPYC)."]}}